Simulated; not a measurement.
{"formula": "Cr3Rh4Ir", "space_group": "I4/mmm", "property": "electric field gradients and quadrupole couplings", "method": {"name": "r²SCAN", "program": "dft", "known_error": "These runs use the DFT code's usual PAW data, as the ground state did."}, "notes": ["The gradients are for atoms at rest. Vzz is the tensor's principal value of largest size. A coupling is the size of eQVzz/h, for the isotope's tabulated quadrupole moment Q (Stone, IAEA, INDC(NDS)-0833, 2021). A site's number counts its element's sites in the structure's order.", "Spin–orbit coupling is left out, which can move the gradients at and beside Ir. In our tests it moved some heavy elements' by next to nothing, and Bi's in Bi₂Se₃ by over half.", "The gradients are those of the magnetic state, whose order, uneven filling of the orbitals or slight distortion can give a site a gradient or an asymmetry that the structure's symmetry forbids. Where it makes a site's atoms differ, the largest is given. An NQR line leaves out the hyperfine field of that order, which would split it.", "The remaining notes are on the crystal's structure and ground state.", "r²SCAN puts the magnetic metals Cr, Fe and Co too low in energy beside many of their compounds, so one that has been made can seem unstable, most of all where that element is among its competing phases.", "r²SCAN can give a metal moments that are too large, or that the real one lacks, and can choose the wrong order.", "r²SCAN's large moments on Cr made several metals' volumes over 5% too large in our tests."], "structure": {"cell": {"a": 3.796, "c": 15.105}, "sites": [["Cr", "2a", 0, 0, 0], ["Cr", "4e", 0, 0, 0.2479], ["Rh", "8g", 0, 0.5, 0.125], ["Ir", "2b", 0, 0, 0.5]], "relaxed_in": "r²SCAN", "starting_structure": "a calculated one from the Alexandria database"}, "values": {"sites": {"Cr1": {"Vzz_1e21_V_per_m2": 0.0}, "Cr2": {"Vzz_1e21_V_per_m2": -0.54, "asymmetry": 0.0, "isotope": "53Cr", "quadrupole_coupling_size_MHz": 1.97, "highest_NQR_line_MHz": 0.986}, "Rh": {"Vzz_1e21_V_per_m2": -2.05, "asymmetry": 0.52}, "Ir": {"Vzz_1e21_V_per_m2": -6.66, "asymmetry": 0.0, "Vzz_axis": "along c", "isotope": "191Ir", "quadrupole_coupling_size_MHz": 131, "highest_NQR_line_MHz": 65.7}}}, "ground_state": {"method": "r²SCAN", "program": "dft", "energy_above_hull_meV_per_atom": 7, "magnetic_order": "antiferromagnetic"}, "notes_on_the_results": {"notes": ["By Löwdin's projections in the DFT code, Ir's d orbitals hold 7.86 electrons, and dxy + dx²−y² − (dxz + dyz)/2 − dz² is +0.06, with z along the axis of Vzz. These counts move charge from anions to cations, so they compare only between sites with like neighbours, and to about 0.03 electron. A positive imbalance makes Vzz more positive, but uneven p orbitals, which aren't counted, often outweigh it.", "At Cr1, Vzz is under 0.005 in size, and is counted as zero.", "The gradient at Ir is less sure than the known error says.", "At Cr2 and Rh, a coarser mesh of k-points may change the gradient by up to a quarter, or by 0.04 × 10²¹ V/m² where it is small."]}, "run_times": {"this_property": ["r²SCAN single point with electric field gradients (16 atoms, 864 k-points, spin-polarised): 1.8 min on 16 vCPUs (Intel Xeon).", "r²SCAN single point with electric field gradients on a coarser k-mesh as a check (16 atoms, 392 k-points, spin-polarised): 2.0 min on 4 vCPUs (Intel Xeon).", "r²SCAN single point (16 atoms, 392 k-points, spin-polarised): 32 s on 16 vCPUs (AMD EPYC).", "Together these used 45 vCPU-minutes."]}}